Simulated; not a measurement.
{"formula": "Ag2MnTi2S6", "space_group": "P-31m", "property": "orbital make-up of the electronic states", "method": {"name": "r²SCAN, with Löwdin's projections of the states", "program": "our DFT code", "known_error": "In our tests on 61 crystals, our DFT code and VASP agreed within 0.05 eV on a centre and 1 point on a share nine times in ten, but another choice of orbitals often changes a share by 10 to 60% of itself, and typically moves a centre by 0.1 eV, or by 0.3 for an early metal's d and 0.7 for a metal's p."}, "notes": ["Our DFT code projects the states on free atoms' orbitals, made orthogonal by Löwdin's method, and our own script averages over energy, so counts and shares are approximate.", "A shell's centre is the mean energy of the middle 80% of its filled states, over all its element's atoms, and its marks are the means around their 10% and 90% points. Its count includes its share of the bonds, so a formally empty shell has one too.", "Energies are from the valence-band top, and states are counted down to −12 eV, or −17 for Ti 3d and S 3p. A shell may have gaps between its marks, so its centre is a mean and needn't be a level. Weight in a distant band can pull a mark far out, and the centre too.", "The shares of the highest filled and the lowest empty state are means over any states that are degenerate with them. Those within 0.3 eV can differ, since a flatter band nearby can outweigh that state.", "The rest of the states lies in shells that aren't named, such as most elements' outer s, or in no orbital, as between the atoms. Most metals' empty p shells aren't projected on, so their neighbours' counts and shares take in part of that weight.", "The remaining notes are on the crystal's structure and ground state.", "r²SCAN can choose the wrong magnetic order, or give one to a crystal that really has none."], "caution": "The crystal's structure or ground state is in some doubt; see the notes after the results.", "structure": {"cell": {"a": 6.156, "c": 6.41}, "sites": [["Ag", "2c", "1/3", "2/3", 0], ["Mn", "1b", 0, 0, 0.5], ["Ti", "2d", "1/3", "2/3", 0.5], ["S", "6k", 0.3399, 0, 0.2846]], "relaxed_in": "r²SCAN", "starting_structure": "a calculated one from the Alexandria database"}, "values": {"filled_shells": {"Ag 4d": {"electrons_per_atom": 9.8, "centre_eV": -3.85, "lower_mark_eV": -5.1, "upper_mark_eV": -2.1}, "Mn 3d": {"electrons_per_atom": 5.3, "centre_eV": -3.0, "lower_mark_eV": -4.8, "upper_mark_eV": -0.9}, "Ti 3d": {"electrons_per_atom": 2.6, "centre_eV": -3.52, "lower_mark_eV": null, "upper_mark_eV": -1.1}, "S 3p": {"electrons_per_atom": 4.8, "centre_eV": -3.53, "lower_mark_eV": -5.6, "upper_mark_eV": -1.2}}, "shares_within_0.3_eV_of_the_valence_band_top_percent": {"S 3p": 45, "Mn 3d": 24, "Ti 3d": 20, "Ag 4d": 6, "the rest": 5}, "shares_within_0.3_eV_of_the_conduction_band_bottom_percent": {"Ti 3d": 75, "S 3p": 14, "Mn 3d": 4, "Ag 4d": 1, "the rest": 6}, "shares_of_the_highest_filled_state_percent": {"S 3p": 44, "Ti 3d": 27, "Mn 3d": 21, "Ag 4d": 5, "the rest": 2}, "shares_of_the_lowest_empty_state_percent": {"Ti 3d": 70, "S 3p": 14, "Mn 3d": 9, "the rest": 7}}, "ground_state": {"method": "r²SCAN", "program": "our DFT code", "energy_above_hull_meV_per_atom": 30, "magnetic_order": "antiferromagnetic"}, "notes_on_the_results": {"notes": ["Part of Ti 3d lies far down, among the s bands, which pull its lower mark down to −8.3 eV, so that isn't given as a value.", "The remaining notes are on the crystal's structure and ground state.", "The crystal's relaxation moved far from the starting structure.", "The crystal's relaxation began in space group C2/m with 11 atoms in the primitive cell, and ended within 0.03 Å of the higher symmetry of space group P-31m.", "Calculated moments can open a gap as narrow as this crystal's in one that is really a metal, as r²SCAN's do in TaSe₂, though a real gap may also be wider."]}, "run_times": {"this_property": ["Our DFT code, r²SCAN single point with density of states (22 atoms, 96 k-points, 490-point k-mesh for the density of states, spin-polarised): 2.6 min on 16 vCPUs (AMD EPYC)."]}}